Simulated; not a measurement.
{"formula": "Ba3Cu2Sn7", "space_group": "Cmmm", "property": "optical response and colour of a metal", "method": {"name": "r²SCAN", "program": "dft", "known_error": "In our tests on 21 metals, its reflectance near 633 nm missed the measured one by 4 percentage points in the median, but by 19 to 28 in copper, TiN and AuAl₂, and in an earlier test by 38 in VN."}, "notes": ["The spectrum is that of independent particles, without local fields or spin–orbit coupling. The free electrons' damping isn't calculated, but taken as 0.1 eV. The transitions between bands are smeared by 0.1 eV, and their lifetimes, which would smooth peaks and dips, are left out.", "A reflectance is a flat surface's at normal incidence, and the colour is that of its mirror reflection in daylight. They and ε are means over polarisations. The film is free-standing and has that mean ε, and the sunlight is AM1.5G. The sphere is far smaller than the wavelength, and a value for a range is a mean over photon energy.", "The lowest plasmon is taken as the first energy at which ε₁ rises through zero with an ε₂ under 2, or under 5 if that zero is sharp. The strongest peak of energy loss can lie far higher. Over 8 eV ε₁ often grazes zero, so the plasmon can be many eV wide, and another zero could have counted. Its energy hasn't been tested against measurement."], "values": {"unscreened_plasma_energy_of_free_electrons_eV": 3.47, "least_unscreened_plasma_energy_over_polarisations_eV": 2.37, "polarisation_of_plasmon_and_onset": "along a", "lowest_plasmon_eV": 11.47, "interband_onset_eV": null, "reflectance_percent": {"450 nm": 51, "550 nm": 58, "633 nm": 61, "650 nm": 61}, "permittivity_at_633_nm": {"ε1": -6.3, "ε2": 17}, "interband_ε2": {"0.5 eV": 87, "0.75 eV": 55, "1 eV": 36, "1.25 eV": 29, "1.5 eV": 23, "2 eV": 16, "3 eV": 12, "5 eV": 4.7}, "plasmonic_quality_−ε1/ε2_at_633_nm": 0.37, "colour_CIELAB": {"L*": 81, "a*": 0, "b*": 6, "C*": 6}, "sunlight_absorbed_by_an_opaque_piece_percent": 36, "daylight_through_a_10_nm_film_percent": 28, "width_of_hyperbolic_range_eV": 0.0, "absorption_of_a_small_sphere_in_water_um2_per_um3": {"400 to 700 nm": 20, "700 to 1350 nm": 4.9}, "mean_interband_ε2_from_800_to_2500_nm": 43}, "structure": {"cell": {"a": 4.77, "b": 29.089, "c": 4.927}, "sites": [["Ba", "2a", 0, 0, 0], ["Ba", "4j", 0, 0.3174, 0.5], ["Cu", "4i", 0, 0.1296, 0], ["Sn", "2c", 0.5, 0, 0.5], ["Sn", "4i", 0, 0.2208, 0], ["Sn", "4i", 0, 0.4118, 0], ["Sn", "4j", 0, 0.0867, 0.5]], "relaxed_in": "r²SCAN", "starting_structure": "a calculated one from the Alexandria database"}, "ground_state": {"method": "r²SCAN", "program": "dft", "energy_above_hull_meV_per_atom": 89, "magnetic_order": "none"}, "notes_on_the_results": {"notes": ["The free electrons' plasma energy is 3.47 eV (4.1 along a, 2.4 along b and 3.7 along c). The plasmon is given for light polarised along a, where the crystal conducts best. With the transitions between bands, the lowest plasmon lies at 11.47 eV, where that polarisation's ε₁ rises through zero and ε₂, with the free electrons' part, is 0.46.", "For light polarised along a, the ε₂ of the transitions between bands is already over 1 at 0.3 eV, the lowest energy that is looked at, so no onset is given. A clear window, in which it stays under 1 just above the plasmon, is looked for only where the plasmon lies under 5 eV.", "At 633 nm, depending on the polarisation, it reflects 62% along a, 57% along b and 62% along c, a contrast of 5 points.", "The absorption of a small sphere of it in water has no strong, clear peak between 0.5 and 5 eV, but rises to 111 μm² per μm³ by 5 eV. The sphere's plasmon needs ε₁ near −3.5 and a small ε₂.", "From 0.63 eV to 0.92 eV, ε₁ is negative for one polarisation and positive for another. But to count as hyperbolic it has to be larger in size than ε₂ in both, and no such range is 0.05 eV wide. Within that stretch it comes nearest at 0.76 eV, where ε is −48 + 58i along a, 6.8 + 50i along b and −48 + 63i along c."]}, "run_times": {"this_property": ["r²SCAN single point with independent-particle optics (12 atoms, 243 k-points, 192 bands, k·p interpolation between the k-points): 4.6 min on 4 vCPUs (Intel Xeon)."]}}